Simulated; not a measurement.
{"formula": "Y2PdSi3", "space_group": "Imm2", "property": "orbital make-up of the electronic states", "method": {"name": "r²SCAN, with Löwdin's projections of the states", "program": "our DFT code", "known_error": "In our tests on 61 crystals, our DFT code and VASP agreed within 0.05 eV on a centre and 1 point on a share nine times in ten, but another choice of orbitals often changes a share by 10 to 60% of itself, and typically moves a centre by 0.1 eV, or by 0.3 for an early metal's d and 0.7 for a metal's p."}, "notes": ["Our DFT code projects the states on free atoms' orbitals, made orthogonal by Löwdin's method, and our own script averages over energy, so counts and shares are approximate.", "A shell's centre is the mean energy of the middle 80% of its filled states, over all its element's atoms, and its marks are the means around their 10% and 90% points. Its count includes its share of the bonds, so a formally empty shell has one too.", "Energies are from the Fermi level, and states are counted down to −12 eV, or −17 for Y 4d and Si 3p. A shell may have gaps between its marks, so its centre is a mean and needn't be a level. Weight in a distant band can pull a mark far out, and the centre too.", "Densities of states are of both spins, and are converged to about 5%, except beside narrow peaks and in dips. Those at the Fermi level are averaged over about 0.1 eV, so beside a steep edge they take in its tail.", "The rest of the states lies in shells that aren't named, such as most elements' outer s, or in no orbital, as between the atoms. Most metals' empty p shells aren't projected on, so their neighbours' counts and shares take in part of that weight.", "The d shell of Y is wide enough to take in part of the neighbours' states, so its weight in the filled states and at the Fermi level can be too high."], "caution": "The crystal's structure or ground state is in some doubt; see the notes after the results.", "values": {"filled_shells": {"Y 4d": {"electrons_per_atom": 2.1, "centre_eV": -2.48, "lower_mark_eV": -7.5, "upper_mark_eV": -0.3}, "Pd 4d": {"electrons_per_atom": 9.3, "centre_eV": -3.83, "lower_mark_eV": -5.2, "upper_mark_eV": -2.1}, "Si 3p": {"electrons_per_atom": 3.0, "centre_eV": -3.49, "lower_mark_eV": -7.3, "upper_mark_eV": -0.8}}, "states_at_the_fermi_level_per_eV_per_atom": 0.48, "mean_states_per_eV_per_atom_in_ranges_from_the_fermi_level": {"−1.5 to 0 eV": 0.48, "−0.3 to 0 eV": 0.58, "0 to 0.3 eV": 0.36, "0 to 1.5 eV": 0.3}, "shares_at_the_fermi_level_percent": {"Y 4d": 51, "Si 3p": 28, "Pd 4d": 7, "the rest": 15}, "states_at_the_fermi_level_per_eV_per_atom_of_its_element": {"Y 4d": 0.73, "Pd 4d": 0.19, "Si 3p": 0.26}}, "structure": {"cell": {"a": 3.947, "b": 4.145, "c": 14.227}, "sites": [["Y", "2a", 0, 0, 0], ["Y", "2b", 0, 0.5, 0.26], ["Pd", "2a", 0, 0, 0.5898], ["Si", "2a", 0, 0, 0.4256], ["Si", "2b", 0, 0.5, 0.6706], ["Si", "2b", 0, 0.5, 0.8339]], "relaxed_in": "r²SCAN", "starting_structure": "a guess, made by putting other elements into another crystal's structure, and relaxing or resizing it with learned potentials"}, "ground_state": {"method": "r²SCAN", "program": "our DFT code", "energy_above_hull_meV_per_atom": 56, "magnetic_order": "none"}, "notes_on_the_results": {"notes": ["Within 1.5 eV of the Fermi level the density of states, per eV and atom and averaged over about 0.1 eV, is highest (0.62) at −0.15 eV. Within 1.5 eV of the Fermi level it is lowest (0.17) at +1.05 eV.", "The remaining notes are on the crystal's structure and ground state.", "The crystal lies 56 meV per atom above another structure of this formula, one from the Materials Project in space group P6/mmm."]}, "run_times": {"this_property": ["Our DFT code, r²SCAN single point with density of states (6 atoms, 9×9×9 k-mesh, 17×17×17 k-mesh for the density of states): 27 s on 16 vCPUs (AMD EPYC)."]}}